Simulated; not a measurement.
{"step": "Ir(EtCp)(chd)* + H* → Ir(chd)* + EtCpH*", "covered_by": "H*, 10 in the cell, or 5.5 a nm²", "abbreviations": {"EtCpH": "1-ethylcyclopentadiene, C7H10", "EtCp": "ethylcyclopentadienyl, C7H9", "chd": "1,3-cyclohexadiene, C6H8"}, "face": "Ir(211)", "about": "Part of a network of reactions for the thermal atomic layer deposition of Ir on itself. The slab was cut from the crystal at rev-vdW-DF2's lattice (a = 3.859 Å), and is 8.5 Å thick, with its lowest 50% of atoms held. It has (111) terraces three atoms wide, between (100) steps. In rev-vdW-DF2's tests of this slab with Cl, CO and an adatom, a finer k-mesh than the energies' moved an energy of adsorption by up to 0.008 eV (0.4%), a wider cell (where the site was the same) by 0.009 eV (0.5%), and more held layers by 0.02 eV (1.2%), where the percentages are of those energies' mean size.", "method": "Plane-wave PAW DFT in our DFT code. rev-vdW-DF2 made the structures and vibrations, from starts that learned potentials proposed, and r²SCAN+rVV10, optB88-vdW and RPBE are single points on those structures. optB88-vdW is close kin to rev-vdW-DF2, so their agreement shows little. RPBE has no dispersion, so it binds large fragments too weakly, to the slab and to each other. A star marks what is adsorbed. Energies are electronic, with no zero-point energy unless they say so. PET-MAD ran with D3 dispersion. The slab is Ir120, with its lowest 60 atoms held, in a cell of 1.82 nm² by 27.5 Å, with a dipole correction. Its k-mesh is 2×2 shifted for structures and 2×2 shifted for energies, which are extrapolated from a Gaussian smearing of 0.2 eV. Each energy had a search for lower electronic states. rev-vdW-DF2's also tested for a magnet, and the other methods have spin only where it found one. In a bond or a structure the slab's atoms are marked (s) and the layer's (l), and z is from the slab's highest atom under the layer alone. Atoms count as bonded within 1.22 times the sum of their covalent radii plus 0.1 Å, and hollows of different stacking aren't told apart. Wavenumbers are with the slab held still, so by the reduced mass the stretch of a bond to one of its atoms is too low, by up to about half where that atom is much the lighter. The layer is held still too, so the stretch of a heavy atom's bond to one of its light atoms can be several times too low. The layer's copies are spectators, and whatever the equation names is added to them. Every structure has that same count, which stay whole on the slab but are arranged anew, and its energy is taken against the layer alone, as its own search arranged it, which needn't be the lowest way. What is added can squeeze the spectators into the rest of a small cell, which can cost more than on a wide face at this coverage. Only a metal atom that is added, bare or in a complex, may bond to spectators, and not if one of its ligands is their like. Any other bond to one counts as another species, and so as another step. Whether such a layer would form, or last at a process's temperature, isn't tested here. Each reactant and product is at its lowest found, in a cell of its own with the whole layer. But Ir(EtCp)(chd)* was sought by landing the free molecule, so a lower form may lie behind a barrier. A path may pass through such a form, and the values still count from the given one.", "the_layer_alone_in_rev-vdW-DF2": {"copies_by_their_bonds": {"H to 2 Ir": 10}}, "search": "The learned potential PET-MAD began 64 scans, tried tops in 48 further arrangements of the spectators, and refined the lowest. DFT tried 3 of its lowest paths, and a lower one may exist. Moves between sites, of the spectators too, are taken to be faster than the step.", "known_errors": ["Against 15 barriers of small molecules on Ru, Rh, Ir and NiAl, derived from measurements (three are those of functionals that match molecular beams, one of them RPBE), the mean absolute error was 0.41 eV (46% of the mean size) in rev-vdW-DF2, 0.50 (55%) in r²SCAN+rVV10, 0.35 (39%) in optB88-vdW and 0.16 (18%) in RPBE. On average rev-vdW-DF2 put the 7 from the gas 0.56 eV (77%) too low, the 5 splittings on the surface 0.29 eV (31%) too low and the 3 recombinations 0.28 eV (22%) too high. In rev-vdW-DF2, 29 differences between them of over 0.2 eV (0.87 on average) were 58% off, and 86% had the right sign. So rev-vdW-DF2 missed our pass mark (0.2 eV and 25%, with differences under 50% off and 85% right in sign). RPBE met it. Trends between faces are barely tested. No measured case had a halogen, a precursor or a large ligand, or was on Mo or a silicide.", "In all 26 whole reactions that were checked against tabulated enthalpies (of metal halides, carbonyls and RuO₄), all four methods put the way from the gaseous precursor to the film too far uphill, by a mean 1.6 to 1.9 eV a molecule (47% to 57% of the mean size). Their spread doesn't show this error, and how it's shared among the steps is unknown.", "That check is of clean faces. Among spectators only two values were checked, water's binding among O on Ru and CO's barrier to burning among O on Rh (with 0.44 of a layer, against the measured 0.5), and the mean absolute error was 0.18 eV (20% of the mean size) in rev-vdW-DF2, 0.33 (37%) in r²SCAN+rVV10, 0.18 (21%) in optB88-vdW and 0.27 (30%) in RPBE. These are too few for a pass.", "A lower arrangement may exist. A fragment that is no step's reactant has seldom had such a start.", "Of 161 random states and tops on covered faces, a search twice as long from another seed found one lower by over 0.1 eV for 29 (18%), by 1.12 eV at most, and only a higher one for 25. It found one for 1 of the 2 that had none.", "In 14 random cases with no spin in the narrower cells, VASP's r²SCAN+rVV10 gave the saddles' heights over their two ends within 0.008 eV of this program's on average (1.0% of their mean size), and 0.04 eV at worst."], "outcome": "The top is a saddle that was converged on DFT's forces, with a negative curvature along its mode. DFT relaxations from its two sides gave the structures before and after it. Those could stop at 0.05 eV/Å, so either may be a shelf and no true minimum.", "top_above_the_reactants_eV": {"covered": {"rev-vdW-DF2": 1.66, "r²SCAN+rVV10": 1.92, "optB88-vdW": 1.54, "RPBE": 1.02, "range": "0.90 eV, 59% of their mean size (0.38 eV without RPBE)"}}, "rates": {"about": "By transition-state theory, at kT/h over the highest in free energy of the top and the two sides, with no tunnelling, diffusion or count of equivalent paths. Where two fragments meet, a constant is per site, and is to be multiplied by both coverages. The adsorbate's atoms vibrate harmonically on a rigid slab, with imaginary modes and those under 50 cm⁻¹ raised to that, which understates the entropy of what is loosely bound. They leave out the layer's own vibrations and the entropy of its arrangements. The products apart have no energy here, so no rise to them is counted.", "°C": [200, 300, 400], "forward": {"rev-vdW-DF2_zero_point_change_to_the_top_eV": -0.01, "rev-vdW-DF2_prefactor_over_the_top_at_300_°C_per_s": "7.8e+13", "log10_rate_constant_per_s": {"rev-vdW-DF2": [-3.8, -0.7, 1.6], "r²SCAN+rVV10": [-6.5, -2.9, -0.4], "optB88-vdW": [-2.5, 0.4, 2.5], "RPBE": [3.0, 5.0, 6.4], "range": [9.5, 7.9, 6.8], "range_without_RPBE": [4.0, 3.3, 2.9]}}}, "in_rev-vdW-DF2": {"apart": {"Ir(EtCp)(chd)*": "Ir to 5 Ir; C to 1 Ir (×5)", "H*": "H to 2 Ir"}, "along_the_path": {"before": {"eV_against_the_top_on_the_structures_mesh": -0.79, "parting_Ir1–C10_Å": 2.21, "forming_C10–H32_Å": 2.63, "bonded": "Ir to 3 Ir; C to 1 Ir (×4); H to 1 Ir"}, "top": {"eV_against_the_top_on_the_structures_mesh": 0.0, "parting_Ir1–C10_Å": 2.51, "forming_C10–H32_Å": 1.47, "bonded": "Ir to 3 Ir; C to 1 Ir (×4); H to 1 Ir"}, "after": {"eV_against_the_top_on_the_structures_mesh": -0.57, "parting_Ir1–C10_Å": 3.4, "forming_C10–H32_Å": 1.11, "bonded": "Ir to 3 Ir; C to 1 Ir (×4)"}}, "at_the_top": {"bonds_to_the_slab_Å": {"Ir1–Ir(s)": [2.6, 2.73, 2.75], "C9–Ir(s)": [2.21], "C12–Ir(s)": [2.14], "C14–Ir(s)": [2.16], "C16–Ir(s)": [2.24], "H32–Ir(s)": [1.94]}, "own_bonds_Å": {"C2–C6": 1.53, "C6–C9": 1.51, "C9–C10": 1.52, "C10–C12": 1.52, "C12–C14": 1.53, "C9–C16": 1.44, "C14–C16": 1.49, "Ir1–C18": 2.17, "Ir1–C20": 2.14, "C18–C20": 1.43, "Ir1–C22": 2.2, "C20–C22": 1.43, "C22–C24": 1.52, "C24–C27": 1.54, "Ir1–C30": 2.2, "C18–C30": 1.43, "C27–C30": 1.51, "Ir1–H32": 1.73}, "bader_charge_e": 0.21, "bader_charges_e": {"Ir1": 0.33, "C2": 0.03, "C6": 0.07, "C9": -0.07, "C10": -0.08, "C12": -0.09, "C14": -0.09, "C16": -0.11, "C18": -0.09, "C20": -0.08, "C22": -0.08, "C24": 0.05, "C27": 0.06, "C30": -0.07}, "work_function_eV": {"the_layer_alone": 5.71, "with_it": 4.39}, "wavenumbers_cm-1": "783i 45 49 58 68 87 97 111 120 138 171 192 194 218 240 253 329 349 378 382 420 437 488 523 550 567 589 597 607 698 723 760 775 785 815 825 832 857 861 869 897 902 916 926 942 963 983 985 995 1000 1002 1022 1035 1050 1099 1121 1125 1154 1169 1181 1209 1213 1239 1245 1284 1296 1298 1316 1349 1363 1383 1399 1412 1428 1441 1446 1450 1455 1710 2917 2928 2931 2943 2952 2971 2972 2978 2991 2997 3010 3017 3019 3043 3045 3053 3096", "to_the_nearest_spectators_Å": ["H31–H(l) 2.19", "H21–H(l) 2.50", "H13–H(l) 2.63"], "structure_Å": "Ir1 0.00 0.00 1.84; C2 2.48 -3.00 4.59; H3 1.74 -2.25 4.89; H4 2.08 -4.00 4.84; H5 3.38 -2.84 5.20; C6 2.83 -2.90 3.10; H7 3.66 -3.59 2.86; H8 3.20 -1.89 2.87; C9 1.67 -3.23 2.20; C10 0.37 -2.44 2.27; H11 0.02 -2.34 3.31; C12 -0.58 -3.19 1.35; H13 -1.65 -3.06 1.58; C14 -0.10 -4.65 1.35; H15 -0.77 -5.40 1.79; C16 1.30 -4.57 1.84; H17 1.83 -5.45 2.24; C18 -1.60 1.27 2.55; H19 -2.03 2.01 1.88; C20 -0.39 1.53 3.28; H21 0.14 2.48 3.19; C22 0.12 0.39 4.00; H23 1.13 0.48 4.40; C24 -0.85 -0.47 4.79; H25 -1.14 0.08 5.70; H26 -0.34 -1.38 5.14; C27 -2.08 -0.82 3.93; H28 -3.02 -0.58 4.46; H29 -2.13 -1.91 3.74; C30 -2.05 -0.09 2.62; H31 -2.80 -0.38 1.88; H32 1.15 -1.29 1.80; Ir(s) -0.85 0.03 -0.75; Ir(s) 1.61 -0.82 -0.03; Ir(s) 1.01 1.80 0.02; Ir(s) 2.19 -3.53 0.07; Ir(s) -0.28 -2.66 -0.69; Ir(s) 0.25 -5.29 -0.68; H(l) -4.81 -0.78 1.09; H(l) 1.23 3.25 1.08; H(l) -4.20 -3.45 1.08"}}, "notes": ["Some of the clean face's values are from a cell of another width.", "The clean face's top is no saddle."], "doubts": ["Some of these results are doubtful; see the notes after them."], "notes_on_the_results": {"doubts": ["Ir(EtCp)(chd)* has a ring that lies on the surface, and holds its Ir by only one carbon, so it's well on the way to splitting.", "Ir(EtCp)(chd)* on the clean face has a ring that lies on the slab, and holds its Ir by only one carbon, so it's well on the way to splitting."]}, "run_times": ["a search for a fragment's layers with the learned potential PET-MAD (163 atoms): 3,599 s on 16 vCPUs (AMD EPYC).", "anneals by molecular dynamics, and relaxations with a learned potential, and not DFT (130 atoms): 64 s on one shared H100.", "relaxations with a learned potential, and not DFT (130 atoms): 1 s on one shared H100.", "rev-vdW-DF2 relaxation of a slab in our DFT code, 4 runs (130 atoms): 131 to 173 s each on 16 vCPUs (AMD EPYC).", "rev-vdW-DF2 single point on a slab in our DFT code, with a search for lower electronic states, 4 runs (130 to 162 atoms): 123 to 670 s each on 16 vCPUs (AMD EPYC, Intel Xeon).", "a search for a fragment's poses with the learned potential PET-MAD (151 atoms): 2,101 s on 16 vCPUs (AMD EPYC).", "a search for a step's saddles with the learned potential PET-MAD, 2 runs (152 to 162 atoms): 6,803 to 8,108 s each on 16 vCPUs (AMD EPYC).", "a search for a fragment's poses among spectators with the learned potential PET-MAD (161 atoms): 2,455 s on 16 vCPUs (Intel Xeon).", "rev-vdW-DF2 search for a saddle and its ends in our DFT code, with the learned potential PET-MAD choosing the steps (162 atoms): 5,313 s on 16 vCPUs (Intel Xeon).", "r²SCAN+rVV10 single point on a slab in our DFT code, with a search for lower electronic states, 2 runs (130 to 162 atoms): 235 to 317 s each on 16 vCPUs (AMD EPYC).", "optB88-vdW single point on a slab in our DFT code, with a search for lower electronic states, 2 runs (130 to 162 atoms): 80 to 141 s each on 16 vCPUs (AMD EPYC).", "RPBE single point on a slab in our DFT code, with a search for lower electronic states, 2 runs (130 to 162 atoms): 65 to 96 s each on 16 vCPUs (AMD EPYC).", "rev-vdW-DF2 force constants of an adsorbate by finite differences in our DFT code, 6 runs (162 atoms): 1,321 to 5,194 s each on 16 vCPUs (AMD EPYC, Intel Xeon)."]}